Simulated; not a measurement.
{"formula": "ZrF4", "space_group": "P2_1/c", "property": "point defect", "of": {"defect": "Hf on Zr's site"}, "method": {"name": "HSE06 supercell at one k-point, with the atoms held where r²SCAN left them after a search in PBEsol, and corrected for its size", "program": "VASP 6.6.1, with our DFT code for the band gap and the permittivities, and pydefect 0.10.1 for the correction", "known_error": "Twelve levels of V to Ni in five semiconductors, none an oxide or halide, lay 0.2 eV too near the valence band on average and up to 0.75; those tests had no 4d or 5d guest."}, "notes": ["Charges from +2 to −2 were calculated, in a supercell of 80 atoms whose images lie 10.1 Å apart. There, at one mean-value k-point, away from Γ, VASP relaxed 17 defect structures with PBEsol, and then, with r²SCAN, the best at each charge that the defect held. A relaxation stops, often at its first step in the second functional, once it is predicted to gain under 4 meV more in the first or 8 meV in the second, and that gain is counted. One that runs out of steps may have up to 50 meV left. The size correction (after Kumagai and Oba) uses a static permittivity of 8.7 to 12.4 by axis.", "Where Hf has a partly filled d or f shell, its levels are less sure, since its structures and spins come from semilocal functionals, and a hybrid too can misplace such a shell.", "An electron that might trap itself beside it wasn't sought. Only the nearest neighbours are listed, so longer bonds may be left out.", "Spin–orbit coupling is left out, though it is strong in the 5d shell of Hf, so any level or spin that involves that shell is less sure.", "The remaining notes are on the crystal's structure and ground state.", "The measured crystal that matches it was made under high pressure, and may be only metastable at normal pressure.", "The gap of a halide in r²SCAN is typically 25 to 35% too narrow, by our tests."], "caution": "Some of these results are doubtful; see the notes after them.", "structure": {"cell": {"a": 5.589, "b": 5.602, "c": 7.98, "beta": 105.91}, "sites": [["Zr", "4e", 0.2117, 0.1666, 0.1698], ["F", "4e", 0.0053, 0.0399, 0.7086], ["F", "4e", 0.1414, 0.6578, 0.5213], ["F", "4e", 0.3131, 0.2405, 0.4522], ["F", "4e", 0.4827, 0.0423, 0.7348]], "relaxed_in": "r²SCAN", "starting_structure": "a measured one from the Crystallography Open Database"}, "values": {"host_band_gap_eV": 7.84, "stable_charges": null, "transition_levels": [{"charges": "+1/0", "above_valence_band_eV": null, "below_conduction_band_eV": null}]}, "ground_state": {"method": "r²SCAN", "program": "our DFT code", "energy_above_hull_meV_per_atom": 0, "magnetic_order": "none"}, "notes_on_the_results": {"notes": ["VASP then ran HSE06 on two of the defect's structures and on the perfect cell, with the atoms held. Those are the states that were stable in r²SCAN or might become so, with any other spin that lay lowest in PBEsol but that neither of the two could hold, and the hybrid hasn't tested any other charge. The valence-band top is the perfect cell's highest level, moved by r²SCAN's step from its k-point to the true top, and the gap of 7.8 eV is HSE06's by our DFT code.", "The study in r²SCAN has these doubts. A hole traps itself beside it by 2.08 eV, and in the perfect crystal by 2.01 eV, so the defect hardly binds it, and the energy and levels at a charge of +1 aren't counted. The hybrid ran only on its structures, so a level beside a charge of +1 isn't settled here either.", "As the Fermi level rises through the gap, the defect's charge seems to go from +1 to 0. (+1/0) isn't settled, and came out 0.87 eV above the valence-band top and 6.98 eV below the conduction-band bottom. No negative state was found to be stable in the gap.", "Counting from the valence-band top, the study from r²SCAN's energies, in the same gap, has (+1/0) at 2.08 eV. That study's energy at a charge of +1 isn't plain r²SCAN's, whose self-interaction tends to spread a carrier. The trapped hole's energy is taken from its orbital, as calculated in the same structure without that carrier. Not all of that study's levels are settled.", "At a charge of 0, it has 8 F at 2.02 to 2.19 Å, where Zr had 8 F at 2.04 to 2.21 Å. At a charge of +1, with one unpaired electron and 96% of the atoms' spin on two F, it has 8 F at 1.97 to 2.23 Å, where Zr had 8 F at 2.04 to 2.21 Å.", "With self-interaction taken out, the study in r²SCAN traps a hole 2.08 eV from the valence-band top, at a charge of +1. Methods can differ by half an eV or more on such a carrier, even on one structure.", "HSE06 often makes so wide a gap too narrow, by a few tenths of an eV or, in the widest, by over 2 eV, so levels may lie further from one edge or both than is given, and one just inside the true gap may be missed."]}, "run_times": {"this_property": ["Our DFT code, r²SCAN single point (20 atoms, 40 k-points): 8 s on 4 vCPUs (AMD EPYC).", "Our DFT code, HSE06 single point with band energies (20 atoms, 24 k-points, bands at 4 k-points): 82 s on 16 vCPUs (AMD EPYC).", "Our DFT code, r²SCAN single point with band energies (20 atoms, 90 k-points, bands at 4 k-points): 16 s on 4 vCPUs (AMD EPYC).", "Our DFT code, r²SCAN DFPT Γ-point phonons, permittivity and Born charges with their ground state (20 atoms, 40 k-points, further k-points of its own for the field's response): 41 s on 16 vCPUs (AMD EPYC).", "pydefect, finite-size charge corrections, 21 runs: 2 to 5 s each on 4 vCPUs (AMD EPYC), summing to 51 s.", "Its runs, timed or not, include those on the perfect crystal, and the semilocal search for the defect's structures."]}}